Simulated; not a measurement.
{"formula": "Sc2CuSi", "space_group": "P2_1/m", "property": "electric field gradients and quadrupole couplings", "method": {"name": "r²SCAN", "program": "dft", "known_error": "In our tests on 74 crystals, none a known magnet or with a U, 83 quadrupole couplings lay typically 10% from the measured ones, but small ones can be far off, and in four salts with nearly degenerate d orbitals Fe's Mössbauer splittings were mostly 1.6 to 3 times too large."}, "notes": ["The gradients are for atoms at rest. Vzz is the tensor's principal value of largest size. A coupling is the size of eQVzz/h, for the isotope's tabulated quadrupole moment Q (Stone, IAEA, INDC(NDS)-0833, 2021). A site's number counts its element's sites in the structure's order.", "The gradients are those of the magnetic state, whose order, uneven filling of the orbitals or slight distortion can give a site a gradient or an asymmetry that the structure's symmetry forbids. Where it makes a site's atoms differ, the largest is given. An NQR line leaves out the hyperfine field of that order, which would split it."], "caution": "Some of these results are doubtful; see the notes after them.", "structure": {"cell": {"a": 5.454, "b": 3.948, "c": 7.108, "beta": 109.27}, "sites": [["Sc", "2e", 0.1992, 0.25, 0.4154], ["Sc", "2e", 0.2104, 0.25, 0.9348], ["Cu", "2e", 0.6328, 0.25, 0.78], ["Si", "2e", 0.6477, 0.25, 0.2897]], "relaxed_in": "r²SCAN", "starting_structure": "a calculated one from the Alexandria database"}, "values": {"sites": {"Sc1": {"Vzz_1e21_V_per_m2": 0.62, "asymmetry": 0.59, "isotope": "45Sc", "quadrupole_coupling_size_MHz": 3.28, "highest_NQR_line_MHz": 0.676}, "Sc2": {"Vzz_1e21_V_per_m2": 0.81, "asymmetry": 0.78, "isotope": "45Sc", "quadrupole_coupling_size_MHz": 4.32, "highest_NQR_line_MHz": 0.864}, "Cu": {"Vzz_1e21_V_per_m2": 6.33, "asymmetry": 0.19, "Vzz_axis": "along c", "isotope": "63Cu", "quadrupole_coupling_size_MHz": 33.7, "highest_NQR_line_MHz": 16.9}, "Si": {"Vzz_1e21_V_per_m2": 1.04, "asymmetry": 0.23}}}, "ground_state": {"method": "r²SCAN", "program": "dft", "energy_above_hull_meV_per_atom": 36, "magnetic_order": "ferromagnetic"}, "notes_on_the_results": {"notes": ["By Löwdin's projections, Cu's d orbitals hold 9.67 electrons, and dxy + dx²−y² − (dxz + dyz)/2 − dz² is −0.04, with z along the axis of Vzz. These counts move charge from anions to cations, so they compare only between sites with like neighbours, and to about 0.03 electron. A positive imbalance makes Vzz more positive, but uneven p orbitals, which aren't counted, often outweigh it.", "At Sc1, Sc2 and Si, a coarser mesh of k-points may change the gradient by up to a quarter, or by 0.04 × 10²¹ V/m² where it is small.", "The remaining notes are on the crystal's structure and ground state.", "DFT often gives a metal weak moments that the real one lacks, so this one's may not be real."]}, "run_times": {"this_property": ["r²SCAN single point with electric field gradients, 2 runs (8 atoms, spin-polarised): 69 s (1,280 k-points) and 2.1 min (2,688 k-points) on 16 vCPUs (AMD EPYC).", "r²SCAN single point (8 atoms, 616 k-points, spin-polarised): 44 s on 16 vCPUs (AMD EPYC).", "Together these used 63 vCPU-minutes."]}}